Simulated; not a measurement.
{"formula": "Ag2Au8Ge", "space_group": "P4/mmm", "property": "orbital make-up of the electronic states", "method": {"name": "r²SCAN, with Löwdin's projections of the states", "program": "our DFT code", "known_error": "In our tests on 61 crystals, our DFT code and VASP agreed within 0.05 eV on a centre and 1 point on a share nine times in ten, but another choice of orbitals often changes a share by 10 to 60% of itself, and typically moves a centre by 0.1 eV, or by 0.3 for an early metal's d and 0.7 for a metal's p."}, "notes": ["Our DFT code projects the states on free atoms' orbitals, made orthogonal by Löwdin's method, and our own script averages over energy, so counts and shares are approximate.", "A shell's centre is the mean energy of the middle 80% of its filled states, over all its element's atoms, and its marks are the means around their 10% and 90% points. Its count includes its share of the bonds, so a formally empty shell has one too.", "Energies are from the Fermi level, and states are counted down to −12 eV, or −17 for Ge 4s and Ge 4p. A shell may have gaps between its marks, so its centre is a mean and needn't be a level. Weight in a distant band can pull a mark far out, and the centre too.", "Densities of states are of both spins, and are converged to about 5%, except beside narrow peaks and in dips. Those at the Fermi level are averaged over about 0.1 eV, so beside a steep edge they take in its tail.", "These states are calculated without spin–orbit coupling, which would split Au 5d."], "caution": "Some of these results are doubtful; see the notes after them.", "values": {"filled_shells": {"Ag 4d": {"electrons_per_atom": 9.9, "centre_eV": -4.62, "lower_mark_eV": -6.3, "upper_mark_eV": -2.9}, "Au 5d": {"electrons_per_atom": 9.7, "centre_eV": -4.42, "lower_mark_eV": -6.3, "upper_mark_eV": -2.6}, "Ge 4s": {"electrons_per_atom": 1.6, "centre_eV": -9.03, "lower_mark_eV": -11.2, "upper_mark_eV": -1.7}, "Ge 4p": {"electrons_per_atom": 3.0, "centre_eV": -4.38, "lower_mark_eV": -7.3, "upper_mark_eV": -0.6}}, "states_at_the_fermi_level_per_eV_per_atom": 0.29, "mean_states_per_eV_per_atom_in_ranges_from_the_fermi_level": {"−1.5 to 0 eV": 0.3, "−0.3 to 0 eV": 0.32, "0 to 0.3 eV": 0.31, "0 to 1.5 eV": 0.28}, "shares_at_the_fermi_level_percent": {"Au 5d": 23, "Ge 4p": 17, "Ge 4s": 3, "Ag 4d": 3, "the rest": 54}, "states_at_the_fermi_level_per_eV_per_atom_of_its_element": {"Ag 4d": 0.046, "Au 5d": 0.094, "Ge 4s": 0.093, "Ge 4p": 0.54}}, "structure": {"cell": {"a": 4.149, "c": 11.49}, "sites": [["Ag", "2g", 0, 0, 0.3228], ["Au", "2e", 0, 0.5, 0.5], ["Au", "2h", 0.5, 0.5, 0.3241], ["Au", "4i", 0, 0.5, 0.1429], ["Ge", "1a", 0, 0, 0]], "relaxed_in": "r²SCAN", "starting_structure": "a calculated one from the Alexandria database"}, "ground_state": {"method": "r²SCAN", "program": "our DFT code", "energy_above_hull_meV_per_atom": 47, "magnetic_order": "none"}, "notes_on_the_results": {"notes": ["Within 1.5 eV of the Fermi level the density of states, per eV and atom and averaged over about 0.1 eV, is highest (0.33) at −0.35 eV. Within 1.5 eV of the Fermi level it is lowest (0.23) at +1.15 eV.", "The rest of the states lies in shells that aren't named, such as most elements' outer s, or in no orbital, as between the atoms. At the Fermi level it is so large that the named shells are a poor description. Most metals' empty p shells aren't projected on, so their neighbours' counts and shares take in part of that weight."]}, "run_times": {"this_property": ["Our DFT code, r²SCAN single point with density of states (11 atoms, 243 k-points, 1,536-point k-mesh for the density of states): 28 s on 16 vCPUs (Intel Xeon)."]}}